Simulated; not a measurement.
{"formula": "CoAl", "space_group": "Pm-3m", "property": "surface energy and work function", "of": {"face": "(1 1 0)", "termination": "CoAl, with CoAl at 1.99 Å beneath it as cut"}, "method": {"name": "r²SCAN on a slab", "program": "dft", "known_error": "In our r²SCAN tests on four faces of Fe and Ni, work functions were 0.25 to 1.0 eV too low, and Fe's mean surface energy matched measurement; other magnets' are untested."}, "notes": ["The slab was started in the crystal's magnetic order, and no other was tried at the face.", "The surface stress is rough: in our test on one face of a metal, it went from 0.8 to 1.9 N/m with the mesh and the thickness.", "The moments are sizes, for each element's outermost atoms, however deep those lie. Each is within a sphere whose radius is about 0.4 of its atom's shortest bond, so a change in that bond at the face changes the value by that alone.", "The cut breaks 34.9 Co–Al (2.45 Å), 17.5 Al–Al (2.81 Å) and 17.5 Co–Co (2.81 Å) bonds per nm², for the two new faces together.", "The slab is bare and stoichiometric. A learned potential (PET-OMat) chose its cut and starting positions, from which r²SCAN relaxed it. A reconstruction may have been missed, and no other thickness was tried.", "The remaining notes are on the crystal's structure and ground state.", "r²SCAN can give a metal moments that are too large, or that the real one lacks, and can choose the wrong order."], "caution": "The crystal's structure or ground state is in some doubt; see the notes after the results.", "values": {"surface_energy_J_per_m2": 2.39, "work_function_eV": 4.99, "tensile_surface_stress_averaged_over_directions_N_per_m": 2.0, "outer_atoms_move_out_from_slab_middle_A": {"Co": -0.01, "Al": 0.05}, "moment_within_spheres_of_topmost_atoms_μB": {"Co": 1.28}, "their_moment_within_spheres_in_the_crystal_μB": {"Co": 0.59}}, "structure": {"cell": {"a": 2.834}, "sites": [["Co", "1a", 0, 0, 0], ["Al", "1b", 0.5, 0.5, 0.5]], "relaxed_in": "r²SCAN", "starting_structure": "a calculated one from the Materials Project", "slab": {"atoms": 12, "thickness_A": 11.9, "surface_cell": {"a": 2.88, "b": 3.97, "gamma": 90.0}}}, "ground_state": {"method": "r²SCAN", "program": "dft", "energy_above_hull_meV_per_atom": 0, "magnetic_order": "antiferromagnetic"}, "notes_on_the_results": {"notes": ["The remaining notes are on the crystal's structure and ground state.", "In its magnetic order, a distortion strains the crystal by up to 1.7%, which is averaged out in the structure that is given."]}, "run_times": {"this_property": ["The learned potential PET-OMat, first guess at the structure, which DFT may not use (4 atoms): 14 s on 4 vCPUs (Intel Xeon).", "The learned potential PET-OMat, screening and relaxations of candidate slabs, 3 runs (at most 96 atoms): from 29 s (1 face) to 66 s (7 faces) on 16 vCPUs, summing to 2.1 min.", "r²SCAN relaxation in a fixed cell, 4 runs (spin-polarised, cell with vacuum): from 99 s (12 atoms, 130 k-points, 4 steps) to 11 min (28 atoms, 60 k-points, 5 steps) on 16 vCPUs, summing to 23 min.", "r²SCAN relaxation in a fixed cell (28 atoms, 60 k-points, spin-polarised, cell with vacuum, 7 steps): 16 min on 32 vCPUs (AMD EPYC).", "r²SCAN single point, 6 runs (spin-polarised): from 42 s (8 atoms, 2,300 k-points) to 7.7 min (28 atoms, 112 k-points, cell with vacuum) on 16 vCPUs (AMD EPYC), summing to 20 min.", "r²SCAN single point, 3 runs (4 atoms, spin-polarised): from 17 s (4,508 k-points) to 64 s (4,480 k-points) on 4 vCPUs (AMD EPYC), summing to 1.8 min.", "r²SCAN relaxation in a fixed cell, with its SCF unconverged (28 atoms, 60 k-points, spin-polarised, cell with vacuum, 2 steps): 38 min on 16 vCPUs (AMD EPYC).", "Together these used 31 vCPU-hours.", "These runs were for 5 cuts of its faces together."]}}